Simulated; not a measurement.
{"formula": "RbLiMgO2", "space_group": "C2/m", "property": "orbital make-up of the electronic states", "method": {"name": "r²SCAN, with Löwdin's projections of the states", "program": "our DFT code", "known_error": "In our tests on 61 crystals, our DFT code and VASP agreed within 0.05 eV on a centre and 1 point on a share nine times in ten, but another choice of orbitals often changes a share by 10 to 60% of itself, and typically moves a centre by 0.1 eV, or by 0.3 for an early metal's d and 0.7 for a metal's p."}, "notes": ["Our DFT code projects the states on free atoms' orbitals, made orthogonal by Löwdin's method, and our own script averages over energy, so counts and shares are approximate.", "A shell's centre is the mean energy of the middle 80% of its filled states, over all its element's atoms, and its marks are the means around their 10% and 90% points. Its count includes its share of the bonds, so a formally empty shell has one too.", "What a shell has below the lowest energy that is counted, as in the 2s bands of N, O and F, is left out, so its count can be short.", "Energies are from the valence-band top, and states are counted down to −12 eV, or −17 for Rb 4p. A shell may have gaps between its marks, so its centre is a mean and needn't be a level. Weight in a distant band can pull a mark far out, and the centre too.", "The shares of the highest filled and the lowest empty state are means over any states that are degenerate with them. Those within 0.3 eV can differ, since a flatter band nearby can outweigh that state.", "These states are calculated without spin–orbit coupling, which would split Rb 4p.", "The remaining notes are on the crystal's structure and ground state.", "The gap in r²SCAN is typically 20 to 30% too narrow, by our tests."], "caution": "Some of these results are doubtful; see the notes after them.", "values": {"filled_shells": {"Rb 4p": {"electrons_per_atom": 6.0, "centre_eV": -10.02, "lower_mark_eV": -10.6, "upper_mark_eV": -9.5}, "O 2p": {"electrons_per_atom": 5.5, "centre_eV": -0.89, "lower_mark_eV": -2.1, "upper_mark_eV": -0.1}}, "shares_within_0.3_eV_of_the_valence_band_top_percent": {"O 2p": 96, "the rest": 4}, "shares_within_0.3_eV_of_the_conduction_band_bottom_percent": {"O 2p": 4, "the rest": 96}, "shares_of_the_highest_filled_state_percent": {"O 2p": 97, "the rest": 3}, "shares_of_the_lowest_empty_state_percent": {"O 2p": 1, "the rest": 99}}, "structure": {"cell": {"a": 10.89, "b": 3.391, "c": 8.485, "beta": 117.55}, "sites": [["Rb", "4i", 0.1648, 1, 0.1322], ["Li", "4i", 0.3339, 1, 0.5468], ["Mg", "4i", 0.0344, 1, 0.6714], ["O", "4i", 0.1524, 1, 0.5497], ["O", "4i", 0.4685, 1, 0.2113]], "relaxed_in": "r²SCAN", "starting_structure": "a calculated one from the Open Quantum Materials Database"}, "ground_state": {"method": "r²SCAN", "program": "our DFT code", "energy_above_hull_meV_per_atom": 3, "magnetic_order": "none"}, "notes_on_the_results": {"notes": ["The highest energy at which Rb 4p holds most of the states is −9.33 eV, and the next band begins 6.50 eV above that.", "The rest of the states lies in shells that aren't named, such as most elements' outer s, or in no orbital, as between the atoms. At the conduction-band bottom it is so large that the named shells are a poor description. Most metals' empty p shells aren't projected on, so their neighbours' counts and shares take in part of that weight.", "The remaining notes are on the crystal's structure and ground state.", "The crystal's relaxation began in space group P-1 with 10 atoms in the primitive cell, and ended within 0.03 Å of the higher symmetry of space group C2/m."]}, "run_times": {"this_property": ["Our DFT code, r²SCAN single point with density of states (10 atoms, 160 k-points, 1,496-point k-mesh for the density of states): 35 s on 16 vCPUs (Intel Xeon)."]}}